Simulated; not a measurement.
{"formula": "Ru7IrO16", "space_group": "Immm", "property": "barrier to an atom's migration", "of": {"atom": "O", "mechanism": "vacancy", "path": "the easiest that leads in all three directions"}, "method": {"name": "r²SCAN in a supercell, on paths from nudged elastic bands in the learned potential PET-OMat", "program": "The DFT code, with UPET 0.3.1 and ASE 3.30 for the paths"}, "notes": ["The barrier is the least energy, above the lowest form of one isolated vacancy, at which the hops that were found join into one network in three directions. The energy to make the vacancy, its binding to other defects, and zero-point motion are left out.", "The supercell has 96 atoms and repeats every 9.0 Å, with the crystal's lattice held. The vacancy is neutral, since the crystal comes out as a metal. If the real one has a gap, its vacancy may be charged, and have another barrier.", "The limiting hop is that of DFT's path, and needn't be the one that sets the potential's own barrier.", "PET-OMat takes no spins as input, and learned mostly from parallel ones.", "An element's sites are numbered in the order in which the structure lists them.", "Fixed settings of the search for hops, unless a run says otherwise: BFGS relaxes the defect's forms to 0.015 eV/Å or for 150 steps, whichever comes first. A band starts with 5 to 9 images between its ends, and has springs of 1 eV/Å² and the improved tangent. FIRE moves it to 0.3 eV/Å or for 25 steps, and then, with its top image climbing and looser limits for the others, to 0.04 eV/Å or for 80 steps. A band that passes a resting place is split there. A top image that hasn't settled is then moved on its own, by BFGS. A hop is given up if its ends relax to other places, if over 0.12 eV/Å is left on its top image, or if an atom jumps over 2.2 Å between images. In a larger cell BFGS relaxes each form and saddle to 0.01 eV/Å or for 110 steps, with a saddle kept from moving along its band. Any band still running 120 minutes into the search is stopped, and so is any relaxation at 180 minutes.", "Fixed settings of DFT's correction of a hop: it takes up to 10 quasi-Newton steps, which start from the potential's force constants and move no atom over 0.2 Å. They end once the next is predicted to change the energy by under 0.02 eV, or 0.06 after the last that is allowed, and that change is added. A saddle whose first forces reach 0.15 eV/Å (rms) is also tested by a step off it, if any step is left.", "The values leave out spin–orbit coupling.", "The remaining notes are on the crystal's structure and ground state.", "Without a U, r²SCAN can turn an insulating oxide or halide with moments into a metal.", "The magnetic orders were compared without spin–orbit coupling, which is strong on Ru, and can change which is lowest.", "r²SCAN can give a metal moments that are too large, or that the real one lacks, and can choose the wrong order."], "caution": "Some of these results are doubtful; see the notes after them.", "values": {"barrier_in_all_three_directions_eV": 1.75, "hops_calculated_in_DFT": [{"between": "O3 and O5", "length_Å": 2.78, "saddle_above_the_lowest_form_eV": 1.71}, {"between": "O3 and O5", "length_Å": 2.78, "saddle_above_the_lowest_form_eV": 1.72}, {"between": "O3 and O1", "length_Å": 2.78, "saddle_above_the_lowest_form_eV": 1.75}, {"between": "O4 and O5", "length_Å": 2.78, "saddle_above_the_lowest_form_eV": 1.85}, {"between": "O4 and O5", "length_Å": 2.78, "saddle_above_the_lowest_form_eV": 1.95}, {"between": "O4 and O1", "length_Å": 2.79, "saddle_above_the_lowest_form_eV": 1.96}], "energy_above_the_lowest_form_eV": {"O4": 0.0, "O5": 0.02, "O3": 0.02, "O2": 0.1, "O1": 0.12}, "neighbours_of_the_moving_atom": {"at_the_limiting_saddle": "2 Ru at 1.83 to 2.13 Å and 5 O at 2.49 to 2.76 Å", "nearest_other_atom_there": "Ru at 2.63 Å", "nearest_Ru_there_had_they_not_moved": "1.69 to 2.29 Å", "nearest_Ru_when_it_is_on_its_lattice_site": "3 at 1.93 to 1.99 Å"}, "by_the_learned_potential_alone": {"barrier_in_all_three_directions_without_size_correction_eV": 2.14, "energies_along_the_limiting_hop_without_size_correction_eV": [0.18, 0.89, 1.85, 2.13, 1.8, 0.84, 0.18], "limiting_hop_bows_by_Å": 0.4}}, "structure": {"cell": {"a": 6.351, "b": 6.353, "c": 12.48}, "sites": [["Ru", "2a", 0, 0, 0], ["Ru", "4i", 0, 0, 0.2495], ["Ru", "4j", 0.5, 0, 0.1246], ["Ru", "4j", 0.5, 0, 0.3746], ["Ir", "2c", 0.5, 0.5, 0], ["O", "4e", 0.3042, 0, 0], ["O", "4f", 0.1944, 0.5, 0], ["O", "8l", 0, 0.1956, 0.1251], ["O", "8l", 0, 0.1943, 0.3746], ["O", "8m", 0.3055, 0, 0.2497]], "relaxed_in": "r²SCAN", "starting_structure": "an ordered model of a disordered alloy, made by putting other elements into a structure from the Materials Project or the Crystallography Open Database and relaxing it with the learned potential PET-OMat"}, "ground_state": {"method": "r²SCAN", "program": "dft", "energy_above_hull_meV_per_atom": 0, "magnetic_order": "ferrimagnetic"}, "notes_on_the_results": {"notes": ["The potential's own values come from structures that the learned potential PET-OMat relaxed and DFT didn't. The potential was trained on PBE.", "As the potential relaxes it in this supercell, without DFT, the vacancy is lowest at O2. It is 0.06 eV higher at O4, 0.18 eV higher at O1, 0.18 eV higher at O3 and 0.20 eV higher at O5.", "For 1 of the other forms, DFT's energy is that of a structure which the potential relaxed and DFT didn't, since DFT's forces on it were already small.", "The barrier isn't corrected for the strain between the defect and its periodic copies, which is often worth 0.1 eV. The potential's correction, from a cell of 288 atoms (12.7 Å), wasn't applied, since the potential is too far from r²SCAN here.", "The supercell's net moment is 2.7 μB with the vacancy at rest, and 1.9 at the saddle. Each was started from one pattern of spins, and other states of the spins or orbitals, which weren't searched, could shift the barrier.", "On the potential's vacancy and saddle, r²SCAN found forces of 0.15 eV/Å (rms). Relaxing them in r²SCAN moved atoms by up to 0.11 Å. That took 1 step for the vacancy and 1 step for the saddle.", "The easiest path, which crosses the crystal in the ab plane, takes 1.72 eV, by a calculation that rests partly on structures which only the potential relaxed.", "In the supercell the potential has 2.13 eV for the saddle that limits its own easiest path, and on the same structures, with no atom moved, a second potential, MACE-MPA-0, has 1.53 eV.", "The search follows a limited number of forms and hops, and can miss a lower path. Of 31 candidate hops, 10 were followed to a saddle."]}, "run_times": {"this_property": ["The learned potential PET-OMat, relaxations and nudged elastic bands for a vacancy's hops (95 atoms, at least 10 paths, minima and saddles relaxed again with 287 atoms): 4.4 min on 16 vCPUs (Intel Xeon).", "The learned potential PET-OMat, finite-difference Hessian to precondition DFT's steps, 11 runs (95 atoms): 56 to 62 s each on 4 vCPUs, summing to 11 min.", "r²SCAN single point, 16 runs (95 atoms, 72 k-points, spin-polarised): 4.3 to 8.2 min each on 16 vCPUs (AMD EPYC), summing to 97 min.", "r²SCAN single point, 19 runs (95 atoms, 72 k-points, spin-polarised): 5.2 to 7.4 min each on 32 vCPUs (AMD EPYC), summing to 2.0 h.", "Together these used 91 vCPU-hours."]}}